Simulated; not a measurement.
{"formula": "SrCa2AlO", "space_group": "P4/mmm", "property": "relaxed structure and formation energy", "method": {"name": "r²SCAN", "program": "dft", "known_error": "On compounds other than oxides and halides in our tests, it missed measured formation enthalpies by 0.06 eV per atom and volumes by 1.6% on average. Its competing phases and elements may have used any of our builds. Put on one zero, their energies agreed within 0.13 meV per atom in nine of ten, but about one magnetic run in fifty ended in another state."}, "notes": ["A learned potential took the relaxation's first steps, and DFT finished it. No distortion of lower symmetry was looked for, except any that an order of spins or orbitals brings, so the crystal may be unstable against one.", "The hull is built from a list of measured and predicted phases of these elements, in the same method. Most of those were relaxed by a learned potential and then loosely by DFT, which in a few left the potential's cell as it was.", "The states at the Fermi level are averaged over about 0.1 eV.", "The formation energy is relative to fcc Sr (ferromagnetic in r²SCAN, unlike the real metal; the moments lower that metal by about 8 meV per Sr atom), fcc Ca, fcc Al and O₂ molecules.", "Our list of phases has no other structure of this formula, so none was compared."], "caution": "Some of these results are doubtful; see the notes after them.", "structure": {"cell": {"a": 4.812, "c": 5.224}, "sites": [["Sr", "1a", 0, 0, 0], ["Ca", "2e", 0, 0.5, 0.5], ["Al", "1c", 0.5, 0.5, 0], ["O", "1b", 0, 0, 0.5]], "relaxed_in": "r²SCAN", "before_relaxation": {"source": "a calculated one from the Alexandria database", "space_group": "P4/mmm", "cell": {"a": 4.851, "c": 5.215}, "sites": [["Sr", "1a", 0, 0, 0], ["Ca", "2e", 0, 0.5, 0.5], ["Al", "1c", 0.5, 0.5, 0], ["O", "1b", 0, 0, 0.5]]}}, "values": {"formation_energy_eV_per_atom": -1.344, "energy_above_hull_meV_per_atom": 59, "cohesive_energy_eV_per_atom": 3.82, "band_gap_eV": 0.0, "states_at_fermi_level_per_eV_per_atom": 0.52, "unenhanced_sommerfeld_coefficient_mJ_per_K2_per_mol_of_atoms": 1.23, "density_g_per_cm3": 2.89, "volume_Å3_per_atom": 24.19, "magnetic_order": "antiferromagnetic", "kind_of_order_is_decided_in_this_method": false, "net_moment_μB_per_formula_unit": 0.0, "dimensions_of_bonding": 3, "is_polar": false, "nearest_neighbours_Å": {"Ca–O": 2.41, "Sr–O": 2.61, "Sr–Al": 3.4}, "neighbours": {"Sr": "2 O at 2.61 Å (180° apart) and 4 Al at 3.40 Å", "Ca": "2 O at 2.41 Å (180° apart), 4 Ca at 3.40 Å, 4 Sr at 3.55 Å and 4 Al at 3.55 Å", "Al": "4 Sr at 3.40 Å and 8 Ca at 3.55 Å [cuboctahedron]", "O": "4 Ca at 2.41 Å and 2 Sr at 2.61 Å [OCa₄Sr₂ octahedron]"}, "lowest_mixture_of_other_formulas": [{"formula": "CaO", "space_group": "Fm-3m", "share_of_atoms": 0.4, "formation_energy_eV_per_atom": -3.219, "structure_is_from": "the Materials Project"}, {"formula": "Ca8Al3", "space_group": "P-1", "share_of_atoms": 0.275, "formation_energy_eV_per_atom": -0.185, "structure_is_from": "the Materials Project"}, {"formula": "Sr8Al7", "space_group": "P2_13", "share_of_atoms": 0.268, "formation_energy_eV_per_atom": -0.244, "structure_is_from": "the Materials Project"}, {"formula": "Sr", "share_of_atoms": 0.057}], "energy_above_that_mixture_meV_per_atom": 59}, "notes_on_the_results": {"notes": ["The magnetic order is undecided, since the lowest states are too close to rank with confidence. Only some starts reach its moments, and DFT often gives such a metal moments that the real one lacks, so this one's may not be real."]}, "run_times": {"relaxation_and_ground_state": ["The learned potential PET-MAD, first guess at the structure, which DFT may not use (5 atoms): 12 s on 4 vCPUs (Intel Xeon).", "r²SCAN single point, 12 runs: from 7 s (5 atoms, 250 k-points, light settings) to 15 s (10 atoms, 128 k-points, spin-polarised, light settings) on 4 vCPUs (Intel Xeon), summing to 2.1 min.", "r²SCAN single point, 2 runs (10 atoms, 384 k-points, spin-polarised): 5 to 8 s each on 16 vCPUs (AMD EPYC).", "r²SCAN relaxation, 2 runs (5 atoms): 12 s (320 k-points, 5 steps) and 15 s (700 k-points, 4 steps) on 4 vCPUs (Intel Xeon).", "r²SCAN relaxation, 2 runs (4 steps): 6 s (5 atoms, 768 k-points) and 22 s (10 atoms, 384 k-points, spin-polarised) on 16 vCPUs.", "r²SCAN single point, 2 runs (10 atoms, 384 k-points, spin-polarised): 17 to 21 s each on 16 vCPUs (AMD EPYC).", "r²SCAN relaxation (10 atoms, 384 k-points, spin-polarised, 4 steps): 47 s on 16 vCPUs (AMD EPYC).", "r²SCAN single point with band energies (10 atoms, 384 k-points, bands at 121 k-points, spin-polarised): 8 s on 16 vCPUs (AMD EPYC).", "Together these used 47 vCPU-minutes."]}}